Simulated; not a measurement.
{"property": "binding energies and charge levels of a defect pair", "host": "4H-SiC", "formula": "SiC", "space_group": "P6_3mc", "defect": "Cl on a site of C next to an interstitial O", "symbol": "Cl_C–O_i", "method": "The defects' values and the gaps are calculated by DFT, and not measured. The main ones are the hybrid HSE06's, with r²SCAN's beside them where those were obtained. The program is the DFT code, a plane-wave PAW code, at 420 eV, with one mean-value k-point in each supercell. In every functional the cell is held at r²SCAN's lattice, and the host's sites and the distances between them are r²SCAN's. At each charge r²SCAN relaxed many starts in the small cell (sites, bonds made or broken, spins and random moves), and the best of those in the main cell. HSE06 then relaxed the best few at the charges that might be stable, with further starts where a carrier might settle on one atom. In the main cell the lowest states' energies add r²SCAN's change from that k-point to a 2×2×2 mesh. Charged cells have Kumagai and Oba's correction (Phys. Rev. B 89, 195205), by our own code, with the static permittivity. Band edges are the perfect crystal's in the same functional, a hybrid's from a coarse mesh plus r²SCAN's change to a fine one, and they aren't shifted to the measured gap. As a check of the size, r²SCAN's lowest structures were relaxed again in the large cell. There is no spin–orbit coupling, dispersion term or vibrational energy. Each run's spin is collinear and fixed. Open shells with no net spin were tried only on dangling bonds in a covalent crystal, or where some moments had turned over by themselves. Holes on separate anions were mostly tried only with parallel spins, so their net spin is undecided.", "known_error": "Against 60 measured levels of pairs, most of them in Si and none a deep one in an oxide, this method's HSE06 missed by 0.09 eV on average and by at most 0.42, so close levels or spins may be in the wrong order, and 14 of the 60 came out metastable or at or beyond a band's edge. Against 18 measured binding energies HSE06 missed by 0.21 eV on average and by at most 0.74, nearly always binding too strongly. Other functionals' values weren't checked against measurements. Levels in wide-gap oxides and nitrides are probably less sure, since they move with the share of exact exchange. The large cell moved about 95% of r²SCAN's levels and bindings by 0.09 eV or less, though it tends to move a layered host's further. Searching 61 defects again, with three times the random moves, found a lower state in HSE06 for 5 of them, by 0.2 to 0.5 eV, and at 7 of 183 stable charges.", "definitions": "The two parts are nearest neighbours of their kinds of site, and an interstitial lies beside its partner or on an atom beside it. A binding energy is the separate parts' energy less the pair's, so it's positive where they attract. At a fixed charge the parts share it in the cheapest way that their counted states allow, which may leave a hole (h⁺) or an electron (e⁻) to the crystal. At a given Fermi level each has its own stable charge, and electrons come and go at that level. A neutral defect is the lowest of its neutral state and its charged ones with their carriers given to the crystal, at the band's edge or self-trapped. Each charge has the lowest sites, shape and spin that were found for it, so a level may join states on unlike sites. Levels are thermodynamic. Stable charges, structures and unlabelled values are HSE06's. A level at or just beyond an edge is of a localised state, and may lie inside the real gap, above all where HSE06's is too narrow. Another functional's values are for the same charges, from its own valence band, and may lie outside its own gap. They're left out where no such state was obtained in it, or its lowest isn't counted. A state isn't counted if a carrier has over 30% of its weight spread on the far half of the atoms, so shallow, hydrogen-like levels are missing, and such a donor or acceptor shows as charged across the gap. Nor is one in which the host breaks down at an extreme charge, by joining its anions with more holes than the parts bring or by further atoms leaving their sites, though most that have a milder charge's shape do count, as do most pairs with v_O at +2. Such states weren't searched in full. A state's energy is its cell's less the perfect cell's, with its electrons exchanged at the valence band's top and no reservoir for its atoms. Its nearest atoms are in Å from its middle. An atom's moment is the spin in its share of the cell, which can be a neighbour's dangling bond's. A small v is a vacancy.", "notes_with_values_in_HSE06_unless_they_name_another_method": ["Some of these results are doubtful; see the notes after them."], "band_gap_eV": {"HSE06": 3.14, "r2SCAN": 2.6}, "binding_energies": {"at_fixed_charge": [{"reaction": "Cl_C(+3) + O_i(0) → Cl_C–O_i(+3)", "binding_eV": {"HSE06": 0.27, "r2SCAN": 0.33, "r2SCAN_in_the_large_cell": 0.35}}, {"reaction": "Cl_C(+1) + O_i(0) → Cl_C–O_i(+1)", "binding_eV": {"HSE06": 3.18, "r2SCAN": 3.12, "r2SCAN_in_the_large_cell": 3.12}}, {"reaction": "Cl_C(0) + O_i(0) → Cl_C–O_i(0)", "binding_eV": {"HSE06": 3.04, "r2SCAN": 3.01, "r2SCAN_in_the_large_cell": 3.03}}, {"reaction": "Cl_C(+1) + O_i(-2) → Cl_C–O_i(-1)", "binding_eV": {"HSE06": 2.46, "r2SCAN": 2.38, "r2SCAN_in_the_large_cell": 2.48}}], "by_fermi_level_in_HSE06": [{"fermi_level": "the valence band's top", "reaction": "Cl_C(+3) + O_i(+1) + e⁻ → Cl_C–O_i(+3)", "binding_eV": {"HSE06": -0.1}}, {"fermi_level": "mid-gap", "reaction": "Cl_C(+3) + O_i(0) + 2 e⁻ → Cl_C–O_i(+1)", "binding_eV": {"HSE06": 2.3}}, {"fermi_level": "the conduction band's bottom", "reaction": "Cl_C(-1) + O_i(-2) → Cl_C–O_i(-1) + 2 e⁻", "binding_eV": {"HSE06": 1.51}}], "between_neutral_defects_in_HSE06": {"binding_eV": {"HSE06": 3.04}, "with_their_carriers_in_the_crystal": []}}, "stable_charges_in_HSE06": [3, 1, 0, -1], "charge_transition_levels": [{"transition": "(+3/+1)", "above_valence_band_eV": {"HSE06": 0.55, "r2SCAN": 0.15, "r2SCAN_in_the_large_cell": 0.17}, "below_conduction_band_in_HSE06_eV": 2.59}, {"transition": "(+1/0)", "above_valence_band_eV": {"HSE06": 2.65, "r2SCAN": 2.14, "r2SCAN_in_the_large_cell": 2.1}, "below_conduction_band_in_HSE06_eV": 0.49}, {"transition": "(0/-1)", "above_valence_band_eV": {"HSE06": 3.05, "r2SCAN": 2.63, "r2SCAN_in_the_large_cell": 2.56}, "below_conduction_band_in_HSE06_eV": 0.09}], "levels_of_metastable_charges_between": [{"transition": "(+3/+2)", "above_valence_band_eV": {"HSE06": 1.9}, "below_conduction_band_in_HSE06_eV": 1.24}], "parts_alone": {"Cl_C": {"stable_charges_in_HSE06": [3, 2, 1, 0, -1], "charge_transition_levels": [{"transition": "(+3/+2)", "above_valence_band_eV": {"HSE06": 1.83, "r2SCAN": 1.32, "r2SCAN_in_the_large_cell": 1.33}, "below_conduction_band_in_HSE06_eV": 1.31}, {"transition": "(+2/+1)", "above_valence_band_eV": {"HSE06": 2.19, "r2SCAN": 1.77, "r2SCAN_in_the_large_cell": 1.77}, "below_conduction_band_in_HSE06_eV": 0.95}, {"transition": "(+1/0)", "above_valence_band_eV": {"HSE06": 2.52, "r2SCAN": 2.04, "r2SCAN_in_the_large_cell": 2.02}, "below_conduction_band_in_HSE06_eV": 0.62}, {"transition": "(0/-1)", "above_valence_band_eV": {"HSE06": 2.81, "r2SCAN": 2.4, "r2SCAN_in_the_large_cell": 2.4}, "below_conduction_band_in_HSE06_eV": 0.33}]}, "O_i": {"stable_charges_in_HSE06": [1, 0, -2], "charge_transition_levels": [{"transition": "(+1/0)", "above_valence_band_eV": {"HSE06": 0.37, "r2SCAN": 0.06, "r2SCAN_in_the_large_cell": 0.1}, "below_conduction_band_in_HSE06_eV": 2.77}, {"transition": "(0/-2)", "above_valence_band_eV": {"HSE06": 2.49, "r2SCAN": 2.01, "r2SCAN_in_the_large_cell": 2.01}, "below_conduction_band_in_HSE06_eV": 0.65}], "levels_of_metastable_charges_between": [{"transition": "(-1/-2)", "above_valence_band_eV": {"HSE06": 1.64, "r2SCAN": 1.19}, "below_conduction_band_in_HSE06_eV": 1.5}]}}, "states": [{"method": "HSE06, with r²SCAN's change to the finer mesh in its energy", "charge": 3, "stable_for_fermi_levels_eV": [0.0, 0.55], "net_spin_μB": 0, "structure": "One O lies between the sites, with 1 C at 1.41 Å and 1 Si at 1.62 Å. One Cl lies on a 4-fold site of C, with 4 Si at 2.25 to 2.34 Å and 1 O at 2.56 Å. Those two atoms are 2.56 Å apart. Of the host's other atoms, these have drawn apart: C–Si from 1.88 to 2.71 Å.", "energy_eV": {"HSE06": -1392.593}, "of_which_Kumagai_Oba_correction_eV": 1.823, "nearest_atoms": ["O -0.95 -0.85 0.10", "Cl 0.95 0.85 -0.10", "C -0.29 -2.06 -0.24", "Si -2.45 -0.68 0.67", "Si 1.11 -1.35 0.66", "Si 2.78 1.93 0.65", "Si 0.93 0.86 -2.38", "Si -0.97 1.96 0.66", "C -2.33 1.03 -0.08", "Si -0.54 -1.89 -2.10"], "next_state_found": {"method": "HSE06, with r²SCAN's change to the finer mesh in its energy", "higher_by_eV": {"HSE06": 0.07}, "net_spin_μB": 0, "structure": "One O lies between the sites, with 1 C at 1.42 Å and 1 Si at 1.58 Å. One Cl lies 0.32 Å from a 4-fold site of C, with 4 Si at 2.25 to 2.31 Å, 1 O at 2.35 Å and 1 C at 2.88 Å. Those two atoms are 2.35 Å apart. Of the host's other atoms, these have drawn apart: Si–C from 1.89 to 2.68 Å."}}, {"method": "HSE06, with r²SCAN's change to the finer mesh in its energy", "charge": 2, "stable_for_fermi_levels_eV": null, "net_spin_μB": 1, "structure": "One O lies between the sites, with 1 C at 1.41 Å and 1 Si at 1.62 Å. One Cl lies on a 4-fold site of C, with 4 Si at 2.23 to 2.58 Å and 1 O at 2.55 Å. Those two atoms are 2.55 Å apart. Of the host's other atoms, these have drawn together: Si–Si from 3.08 to 2.58 Å. Of the host's other atoms, these have drawn apart: C–Si from 1.88 to 2.72 Å. Its largest moments, in μB, are 0.32 on Si.", "energy_eV": {"HSE06": -1390.696}, "of_which_Kumagai_Oba_correction_eV": 0.905}, {"method": "HSE06, with r²SCAN's change to the finer mesh in its energy", "charge": 1, "stable_for_fermi_levels_eV": [0.55, 2.65], "net_spin_μB": 0, "structure": "One Cl lies 0.76 Å from a 4-fold site of C, with 2 Si at 2.05 to 2.10 Å and 1 O at 2.23 Å. One O lies between the sites, with 2 Si at 1.64 Å. Those two atoms are 2.23 Å apart.", "energy_eV": {"HSE06": -1391.484}, "of_which_Kumagai_Oba_correction_eV": 0.282, "nearest_atoms": ["Cl 0.76 0.44 -0.69", "O -0.76 -0.44 0.69", "Si 0.11 -1.83 0.60", "Si -1.53 1.01 0.60", "Si 2.18 1.26 0.53", "Si 0.29 0.17 -2.73", "Si -2.82 -1.63 0.44", "C 0.28 -1.73 2.45", "C -1.36 1.11 2.45", "C -2.96 0.16 -0.22", "C -1.34 -2.64 -0.22", "Si 0.21 0.12 2.93"], "next_state_found": {"method": "HSE06", "higher_by_eV": {"HSE06": 0.32}, "net_spin_μB": 0, "structure": "One Cl lies 0.56 Å from a 4-fold site of C, with 4 Si at 2.05 to 2.57 Å and 1 O at 2.23 Å. One O lies between the sites, with 3 Si at 1.70 to 1.95 Å. Those two atoms are 2.23 Å apart."}}, {"method": "HSE06, with r²SCAN's change to the finer mesh in its energy", "charge": 0, "stable_for_fermi_levels_eV": [2.65, 3.05], "net_spin_μB": 1, "structure": "One Cl lies 0.62 Å from a 4-fold site of C, with 4 Si at 2.10 to 2.57 Å and 1 O at 2.29 Å. One O lies between the sites, with 3 Si at 1.68 to 1.99 Å. Those two atoms are 2.29 Å apart. Its largest moments, in μB, are 0.32 on Si.", "energy_eV": {"HSE06": -1388.832}, "of_which_Kumagai_Oba_correction_eV": 0, "nearest_atoms": ["Cl 0.87 0.50 -0.55", "O -0.87 -0.50 0.55", "Si 0.25 -1.75 0.52", "Si -1.39 1.09 0.52", "Si -2.59 -1.50 0.39", "Si 0.43 0.25 -2.58", "Si 2.51 1.45 0.58", "C -1.18 -2.63 -0.28", "C -2.87 0.28 -0.28", "C -1.18 1.18 2.36", "C 0.43 -1.61 2.36"], "next_state_found": {"method": "HSE06, with r²SCAN's change to the finer mesh in its energy", "higher_by_eV": {"HSE06": 0.04}, "net_spin_μB": 1, "structure": "One O lies between the sites, with 2 Si at 1.64 Å. One Cl lies 0.77 Å from a 4-fold site of C, with 3 Si at 2.05 to 2.65 Å and 1 O at 2.25 Å. Those two atoms are 2.25 Å apart. Of the host's other atoms, these have drawn together: Si–Si from 3.08 to 2.58 Å. Its largest moments, in μB, are 0.33 on Si."}}, {"method": "HSE06, with r²SCAN's change to the finer mesh in its energy", "charge": -1, "stable_for_fermi_levels_eV": [3.05, 3.14], "net_spin_μB": 0, "structure": "One Cl lies 0.61 Å from a 4-fold site of C, with 4 Si at 2.07 to 2.55 Å and 1 O at 2.30 Å. One O lies between the sites, with 3 Si at 1.68 to 1.96 Å. Those two atoms are 2.30 Å apart. Of the host's other atoms, these have drawn together: Si–Si from 3.08 to 2.44 Å and Si–Si from 3.08 to 2.45 Å.", "energy_eV": {"HSE06": -1385.781}, "of_which_Kumagai_Oba_correction_eV": -0.006, "nearest_atoms": ["Cl 0.87 0.51 -0.55", "O -0.87 -0.51 0.55", "Si 0.27 -1.74 0.50", "Si -1.37 1.10 0.50", "Si -2.56 -1.49 0.37", "Si 0.43 0.25 -2.56", "C -1.17 -2.62 -0.30", "C -2.85 0.29 -0.30", "Si 2.63 1.52 0.62", "C -1.16 1.18 2.35", "C 0.45 -1.60 2.35"], "next_state_found": {"method": "HSE06, with r²SCAN's change to the finer mesh in its energy", "higher_by_eV": {"HSE06": 0.02}, "net_spin_μB": 0, "structure": "One Cl lies 0.54 Å from a 4-fold site of C, with 4 Si at 2.01 to 2.53 Å and 1 O at 2.27 Å. One O lies between the sites, with 3 Si at 1.70 to 1.91 Å. Those two atoms are 2.27 Å apart. Of the host's other atoms, these have drawn together: Si–Si from 3.08 to 2.42 Å, Si–Si from 3.08 to 2.50 Å and Si–Si from 3.08 to 2.50 Å."}}, {"method": "HSE06, with r²SCAN's change to the finer mesh in its energy", "charge": -2, "stable_for_fermi_levels_eV": null, "net_spin_μB": 1, "structure": "One Cl lies 0.54 Å from a 4-fold site of C, with 4 Si at 2.12 to 2.53 Å, 1 O at 2.29 Å and 1 C at 2.71 Å. One O lies between the sites, with 3 Si at 1.70 to 1.88 Å. Those two atoms are 2.29 Å apart. Of the host's other atoms, these have drawn together: Si–Si from 3.08 to 2.44 Å, Si–Si from 3.08 to 2.51 Å and Si–Si from 3.08 to 2.52 Å. Its largest moments, in μB, are 0.27 on Si.", "energy_eV": {"HSE06": -1382.458}, "of_which_Kumagai_Oba_correction_eV": 0.257}, {"method": "HSE06, with r²SCAN's change to the finer mesh in its energy", "charge": -3, "stable_for_fermi_levels_eV": null, "net_spin_μB": 0, "structure": "One Cl lies 0.48 Å from a 4-fold site of C, with 1 O at 2.32 Å, 4 Si at 2.32 to 2.47 Å and 4 C at 2.74 to 2.99 Å. One O lies between the sites, with 3 Si at 1.70 to 1.86 Å. Those two atoms are 2.32 Å apart. Of the host's other atoms, these have drawn together: Si–Si from 3.08 to 2.45 Å, Si–Si from 3.08 to 2.52 Å, Si–Si from 3.08 to 2.52 Å, Si–Si from 3.08 to 2.48 Å and Si–Si from 3.08 to 2.48 Å, and 1 more pairs.", "energy_eV": {"HSE06": -1378.896}, "of_which_Kumagai_Oba_correction_eV": 0.771}], "search": {"charges_tried": [-3, -2, -1, 0, 1, 2, 3, 4, 5], "r2SCAN_relaxations_in_the_small_cell": 564, "r2SCAN_relaxations_in_the_main_cell": 63, "HSE06_relaxations": 31}, "host_crystal": {"lattice": "relaxed in r²SCAN", "primitive_cell_Å": ["3.0775 0.0000 0.0000", "-1.5388 2.6652 0.0000", "0.0000 0.0000 10.0765"], "atoms_Å": ["Si 0.0000 0.0000 10.0762", "Si 0.0000 0.0000 5.0380", "Si 0.0000 1.7768 2.5194", "Si 1.5388 0.8884 7.5577", "C 0.0000 0.0000 1.8885", "C 0.0000 0.0000 6.9268", "C 0.0000 1.7768 4.4143", "C 1.5388 0.8884 9.4526"], "static_permittivity_in_r2SCAN_xx_yy_zz": [9.7, 9.7, 10.4], "supercells": {"small": {"atoms": 96, "nearest_image_Å": 10.7}, "main": {"atoms": 160, "nearest_image_Å": 12.3, "matrix": [[0, 4, 0], [2, -1, -1], [-5, -2, 0]], "k_point": [0.188, 0.145, 0.25]}, "large": {"atoms": 320, "nearest_image_Å": 15.9}}}, "notes_on_the_results": {"notes_with_values_in_HSE06_unless_they_name_another_method": ["Cl_C(+1) has another spin within 0.1 eV, so its spin is undecided."]}, "run_times": ["search of many r²SCAN relaxations, four at a time, in the small cell, 15 runs (96 to 97 atoms): 565 to 1,255 s each on 16 vCPUs (AMD EPYC).", "r²SCAN relaxation, in the main cell, 64 runs: 28 to 124 s each on 8 vCPUs (AMD EPYC, Intel Xeon).", "HSE06 band edges, in the primitive cell (8 atoms): 8 s on 32 vCPUs (AMD EPYC).", "r²SCAN band edges, in the primitive cell, 2 runs (8 atoms): 6 to 10 s each on 32 vCPUs (AMD EPYC).", "HSE06 relaxation, in the main cell, 32 runs: 5 to 11 s each on one H100.", "r²SCAN single point, in the main cell on 2×2×2 k-points, 35 runs: 31 to 164 s each on 16 vCPUs (AMD EPYC, Intel Xeon).", "r²SCAN single point, in the main cell, 14 runs: 17 to 44 s each on 8 vCPUs (AMD EPYC, Intel Xeon).", "r²SCAN relaxation, in the large cell: 31 s on 32 vCPUs (AMD EPYC).", "r²SCAN relaxation, in the large cell, 4 runs: 5 to 7 s each on one H100."]}